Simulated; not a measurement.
{"series": "On β-ZrF₄(-111), a reagent hands one Br to one Zr atom, and leaves with one of the surface's halogen atoms", "what_changes": "the reagent", "about": "These values are gathered from the members' own records, and the series may have further members that aren't given here. A pair of members is compared in the methods that have both. The methods disagree on it if two put it in opposite orders, each by more than any stated margin, and it's otherwise too close to tell if one is within that margin. Signs are counted likewise. A percentage is null where the mean size is within the margin. Agreement between methods doesn't show that they're right.", "quantities": [{"quantity": "the barrier from the lowest earlier minimum on the surface to the saddle, in eV", "methods_and_checks": ["A model of a step in thermal atomic layer etching. Materials and reagents are varied systematically, so this pair needn't be a known or workable etch. A star marks what is bound to the surface. Each gas is the one written molecule, though some would condense or form dimers, as those of Al and Ga do strongly. Plane-wave PAW DFT on slabs in the DFT code, with no zero-point terms. A learned potential proposed the structures, r²SCAN+rVV10 converged them, and any other method is a single point on those. This sort missed our check against the temperatures at which chlorosilanes begin to exchange Cl for F on fluoride powders, which tests only an order. Over 14 cases, the path's highest point over the free reagent in r²SCAN+rVV10 put 16 of 22 like pairs (73%) in the measured order, where the mark was 75% and chance gives 50%. No other reagent or sort of surface was tested. Si(CH₃)₄, which doesn't react, lay above SiCl₄ on 5 of the 5 fluorides that have both values, where the mark was 5 of 6. No single step's measured barrier was found. RPBE has no dispersion term, so can put a state that dispersion binds, as it does a large adsorbed molecule, far too high. The methods' agreement is therefore also counted without it. A search with twice the effort and another seed led DFT to a highest saddle or a product over 0.1 eV lower in 8 of 28 repeated cases (by up to 1.19 eV), and to another sort of outcome in 3. On bare oxides alone, it found a lower one in 4 of 7. "], "members": [{"member": "BBr₃", "note": "F* + BBr₃ → Br* + BFBr₂. B goes to a terminal F of the same Zr atom.", "r²SCAN+rVV10": 0.45, "HSE06-D3(BJ)": 0.54, "rev-vdW-DF2": 0.47, "RPBE": 0.36, "ωB97M-V": 0.46}, {"member": "SiBr₄", "note": "F* + SiBr₄ → Br* + SiFBr₃. Si goes to a terminal F of the same Zr atom.", "r²SCAN+rVV10": 0.87, "HSE06-D3(BJ)": 1.01, "rev-vdW-DF2": 0.93, "RPBE": 1.0, "ωB97M-V": 0.96}], "agreement": {"margin": 0.03, "all methods but RPBE": {"on_each_member's_sign": {"agree": 2, "disagree": 0}, "on_each_pair's_order": {"agree": 1, "disagree": 0}}, "all methods": {"on_each_member's_sign": {"agree": 2, "disagree": 0}, "on_each_pair's_order": {"agree": 1, "disagree": 0}}, "HSE06-D3(BJ) against r²SCAN+rVV10": {"on_each_member's_sign": {"agree": 2, "disagree": 0}, "on_each_pair's_order": {"agree": 1, "disagree": 0}, "mean_difference": 0.115, "mean_absolute_difference_as_percent_of_the_mean_size": 17.4, "mean_absolute_difference_in_changes_between_members_as_percent_of_their_mean_size": 11.9}, "rev-vdW-DF2 against r²SCAN+rVV10": {"on_each_member's_sign": {"agree": 2, "disagree": 0}, "on_each_pair's_order": {"agree": 1, "disagree": 0}, "mean_difference": 0.04, "mean_absolute_difference_as_percent_of_the_mean_size": 6.1, "mean_absolute_difference_in_changes_between_members_as_percent_of_their_mean_size": 9.5}, "ωB97M-V against r²SCAN+rVV10": {"on_each_member's_sign": {"agree": 2, "disagree": 0}, "on_each_pair's_order": {"agree": 1, "disagree": 0}, "mean_difference": 0.05, "mean_absolute_difference_as_percent_of_the_mean_size": 7.6, "mean_absolute_difference_in_changes_between_members_as_percent_of_their_mean_size": 19.0}, "RPBE against r²SCAN+rVV10": {"on_each_member's_sign": {"agree": 2, "disagree": 0}, "on_each_pair's_order": {"agree": 1, "disagree": 0}, "mean_difference": 0.02, "mean_absolute_difference_as_percent_of_the_mean_size": 16.7, "mean_absolute_difference_in_changes_between_members_as_percent_of_their_mean_size": 52.4}}}, {"quantity": "the largest rise on the whole way from the reactants to the products, any desorption included, in eV", "methods_and_checks": ["A model of a step in thermal atomic layer etching. Materials and reagents are varied systematically, so this pair needn't be a known or workable etch. A star marks what is bound to the surface. Each gas is the one written molecule, though some would condense or form dimers, as those of Al and Ga do strongly. Plane-wave PAW DFT on slabs in the DFT code, with no zero-point terms. A learned potential proposed the structures, r²SCAN+rVV10 converged them, and any other method is a single point on those. This sort missed our check against the temperatures at which chlorosilanes begin to exchange Cl for F on fluoride powders, which tests only an order. Over 14 cases, the path's highest point over the free reagent in r²SCAN+rVV10 put 16 of 22 like pairs (73%) in the measured order, where the mark was 75% and chance gives 50%. No other reagent or sort of surface was tested. Si(CH₃)₄, which doesn't react, lay above SiCl₄ on 5 of the 5 fluorides that have both values, where the mark was 5 of 6. No single step's measured barrier was found. RPBE has no dispersion term, so can put a state that dispersion binds, as it does a large adsorbed molecule, far too high. The methods' agreement is therefore also counted without it. A search with twice the effort and another seed led DFT to a highest saddle or a product over 0.1 eV lower in 8 of 28 repeated cases (by up to 1.19 eV), and to another sort of outcome in 3. On bare oxides alone, it found a lower one in 4 of 7. "], "members": [{"member": "BBr₃", "note": "F* + BBr₃ → Br* + BFBr₂. B goes to a terminal F of the same Zr atom.", "r²SCAN+rVV10": 0.5, "HSE06-D3(BJ)": 0.54, "rev-vdW-DF2": 0.47, "RPBE": 0.79, "ωB97M-V": 0.5}, {"member": "SiBr₄", "note": "F* + SiBr₄ → Br* + SiFBr₃. Si goes to a terminal F of the same Zr atom.", "r²SCAN+rVV10": 0.87, "HSE06-D3(BJ)": 1.01, "rev-vdW-DF2": 0.93, "RPBE": 1.4, "ωB97M-V": 0.96}], "agreement": {"margin": 0.03, "all methods but RPBE": {"on_each_member's_sign": {"agree": 2, "disagree": 0}, "on_each_pair's_order": {"agree": 1, "disagree": 0}}, "all methods": {"on_each_member's_sign": {"agree": 2, "disagree": 0}, "on_each_pair's_order": {"agree": 1, "disagree": 0}}, "HSE06-D3(BJ) against r²SCAN+rVV10": {"on_each_member's_sign": {"agree": 2, "disagree": 0}, "on_each_pair's_order": {"agree": 1, "disagree": 0}, "mean_difference": 0.09, "mean_absolute_difference_as_percent_of_the_mean_size": 13.1, "mean_absolute_difference_in_changes_between_members_as_percent_of_their_mean_size": 27.0}, "rev-vdW-DF2 against r²SCAN+rVV10": {"on_each_member's_sign": {"agree": 2, "disagree": 0}, "on_each_pair's_order": {"agree": 1, "disagree": 0}, "mean_difference": 0.015, "mean_absolute_difference_as_percent_of_the_mean_size": 6.6, "mean_absolute_difference_in_changes_between_members_as_percent_of_their_mean_size": 24.3}, "ωB97M-V against r²SCAN+rVV10": {"on_each_member's_sign": {"agree": 2, "disagree": 0}, "on_each_pair's_order": {"agree": 1, "disagree": 0}, "mean_difference": 0.045, "mean_absolute_difference_as_percent_of_the_mean_size": 6.6, "mean_absolute_difference_in_changes_between_members_as_percent_of_their_mean_size": 24.3}, "RPBE against r²SCAN+rVV10": {"on_each_member's_sign": {"agree": 2, "disagree": 0}, "on_each_pair's_order": {"agree": 1, "disagree": 0}, "mean_difference": 0.41, "mean_absolute_difference_as_percent_of_the_mean_size": 59.9, "mean_absolute_difference_in_changes_between_members_as_percent_of_their_mean_size": 64.9}}}, {"quantity": "the saddle's energy from the gas, in eV", "methods_and_checks": ["A model of a step in thermal atomic layer etching. Materials and reagents are varied systematically, so this pair needn't be a known or workable etch. A star marks what is bound to the surface. Each gas is the one written molecule, though some would condense or form dimers, as those of Al and Ga do strongly. Plane-wave PAW DFT on slabs in the DFT code, with no zero-point terms. A learned potential proposed the structures, r²SCAN+rVV10 converged them, and any other method is a single point on those. This sort missed our check against the temperatures at which chlorosilanes begin to exchange Cl for F on fluoride powders, which tests only an order. Over 14 cases, the path's highest point over the free reagent in r²SCAN+rVV10 put 16 of 22 like pairs (73%) in the measured order, where the mark was 75% and chance gives 50%. No other reagent or sort of surface was tested. Si(CH₃)₄, which doesn't react, lay above SiCl₄ on 5 of the 5 fluorides that have both values, where the mark was 5 of 6. No single step's measured barrier was found. RPBE has no dispersion term, so can put a state that dispersion binds, as it does a large adsorbed molecule, far too high. The methods' agreement is therefore also counted without it. A search with twice the effort and another seed led DFT to a highest saddle or a product over 0.1 eV lower in 8 of 28 repeated cases (by up to 1.19 eV), and to another sort of outcome in 3. On bare oxides alone, it found a lower one in 4 of 7. "], "members": [{"member": "BBr₃", "note": "F* + BBr₃ → Br* + BFBr₂. B goes to a terminal F of the same Zr atom.", "r²SCAN+rVV10": -0.11, "HSE06-D3(BJ)": -0.09, "rev-vdW-DF2": 0.07, "RPBE": 0.79, "ωB97M-V": -0.11}, {"member": "SiBr₄", "note": "F* + SiBr₄ → Br* + SiFBr₃. Si goes to a terminal F of the same Zr atom.", "r²SCAN+rVV10": 0.36, "HSE06-D3(BJ)": 0.36, "rev-vdW-DF2": 0.54, "RPBE": 1.4, "ωB97M-V": 0.42}], "agreement": {"margin": 0.03, "all methods but RPBE": {"on_each_member's_sign": {"agree": 1, "disagree": 1}, "on_each_pair's_order": {"agree": 1, "disagree": 0}}, "all methods": {"on_each_member's_sign": {"agree": 1, "disagree": 1}, "on_each_pair's_order": {"agree": 1, "disagree": 0}}, "HSE06-D3(BJ) against r²SCAN+rVV10": {"on_each_member's_sign": {"agree": 2, "disagree": 0}, "on_each_pair's_order": {"agree": 1, "disagree": 0}, "mean_difference": 0.01, "mean_absolute_difference_as_percent_of_the_mean_size": 4.3, "mean_absolute_difference_in_changes_between_members_as_percent_of_their_mean_size": 4.3}, "rev-vdW-DF2 against r²SCAN+rVV10": {"on_each_member's_sign": {"agree": 1, "disagree": 1}, "on_each_pair's_order": {"agree": 1, "disagree": 0}, "mean_difference": 0.18, "mean_absolute_difference_as_percent_of_the_mean_size": 76.6, "mean_absolute_difference_in_changes_between_members_as_percent_of_their_mean_size": 0.0}, "ωB97M-V against r²SCAN+rVV10": {"on_each_member's_sign": {"agree": 2, "disagree": 0}, "on_each_pair's_order": {"agree": 1, "disagree": 0}, "mean_difference": 0.03, "mean_absolute_difference_as_percent_of_the_mean_size": 12.8, "mean_absolute_difference_in_changes_between_members_as_percent_of_their_mean_size": 12.8}, "RPBE against r²SCAN+rVV10": {"on_each_member's_sign": {"agree": 1, "disagree": 1}, "on_each_pair's_order": {"agree": 1, "disagree": 0}, "mean_difference": 0.97, "mean_absolute_difference_as_percent_of_the_mean_size": 412.8, "mean_absolute_difference_in_changes_between_members_as_percent_of_their_mean_size": 29.8}}}, {"quantity": "the adsorption energy, in eV", "methods_and_checks": ["A model of a step in thermal atomic layer etching. Materials and reagents are varied systematically, so this pair needn't be a known or workable etch. A star marks what is bound to the surface. Each gas is the one written molecule, though some would condense or form dimers, as those of Al and Ga do strongly. Plane-wave PAW DFT on slabs in the DFT code, with no zero-point terms. A learned potential proposed the structures, r²SCAN+rVV10 converged them, and any other method is a single point on those. This sort missed our check against the temperatures at which chlorosilanes begin to exchange Cl for F on fluoride powders, which tests only an order. Over 14 cases, the path's highest point over the free reagent in r²SCAN+rVV10 put 16 of 22 like pairs (73%) in the measured order, where the mark was 75% and chance gives 50%. No other reagent or sort of surface was tested. Si(CH₃)₄, which doesn't react, lay above SiCl₄ on 5 of the 5 fluorides that have both values, where the mark was 5 of 6. No single step's measured barrier was found. RPBE has no dispersion term, so can put a state that dispersion binds, as it does a large adsorbed molecule, far too high. The methods' agreement is therefore also counted without it. A search with twice the effort and another seed led DFT to a highest saddle or a product over 0.1 eV lower in 8 of 28 repeated cases (by up to 1.19 eV), and to another sort of outcome in 3. On bare oxides alone, it found a lower one in 4 of 7. "], "members": [{"member": "BBr₃", "note": "F* + BBr₃ → Br* + BFBr₂.", "r²SCAN+rVV10": -0.56, "HSE06-D3(BJ)": -0.63, "rev-vdW-DF2": -0.4, "RPBE": 0.43, "ωB97M-V": -0.58}, {"member": "SiBr₄", "note": "F* + SiBr₄ → Br* + SiFBr₃.", "r²SCAN+rVV10": -0.51, "HSE06-D3(BJ)": -0.65, "rev-vdW-DF2": -0.4, "RPBE": 0.4, "ωB97M-V": -0.54}], "agreement": {"margin": 0.03, "all methods but RPBE": {"on_each_member's_sign": {"agree": 2, "disagree": 0}, "on_each_pair's_order": {"agree": 0, "disagree": 0, "too_close_to_tell": 1}}, "all methods": {"on_each_member's_sign": {"agree": 0, "disagree": 2}, "on_each_pair's_order": {"agree": 0, "disagree": 0, "too_close_to_tell": 1}}, "HSE06-D3(BJ) against r²SCAN+rVV10": {"on_each_member's_sign": {"agree": 2, "disagree": 0}, "on_each_pair's_order": {"agree": 0, "disagree": 0, "too_close_to_tell": 1}, "mean_difference": -0.105, "mean_absolute_difference_as_percent_of_the_mean_size": 19.6, "mean_absolute_difference_in_changes_between_members_as_percent_of_their_mean_size": 140.0}, "rev-vdW-DF2 against r²SCAN+rVV10": {"on_each_member's_sign": {"agree": 2, "disagree": 0}, "on_each_pair's_order": {"agree": 0, "disagree": 0, "too_close_to_tell": 1}, "mean_difference": 0.135, "mean_absolute_difference_as_percent_of_the_mean_size": 25.2, "mean_absolute_difference_in_changes_between_members_as_percent_of_their_mean_size": 100.0}, "ωB97M-V against r²SCAN+rVV10": {"on_each_member's_sign": {"agree": 2, "disagree": 0}, "on_each_pair's_order": {"agree": 1, "disagree": 0}, "mean_difference": -0.025, "mean_absolute_difference_as_percent_of_the_mean_size": 4.7, "mean_absolute_difference_in_changes_between_members_as_percent_of_their_mean_size": 20.0}, "RPBE against r²SCAN+rVV10": {"on_each_member's_sign": {"agree": 0, "disagree": 2}, "on_each_pair's_order": {"agree": 0, "disagree": 0, "too_close_to_tell": 1}, "mean_difference": 0.95, "mean_absolute_difference_as_percent_of_the_mean_size": 177.6, "mean_absolute_difference_in_changes_between_members_as_percent_of_their_mean_size": 160.0}}}, {"quantity": "the reaction energy, in eV", "methods_and_checks": ["A model of a step in thermal atomic layer etching. Materials and reagents are varied systematically, so this pair needn't be a known or workable etch. A star marks what is bound to the surface. Each gas is the one written molecule, though some would condense or form dimers, as those of Al and Ga do strongly. Plane-wave PAW DFT on slabs in the DFT code, with no zero-point terms. A learned potential proposed the structures, r²SCAN+rVV10 converged them, and any other method is a single point on those. This sort missed our check against the temperatures at which chlorosilanes begin to exchange Cl for F on fluoride powders, which tests only an order. Over 14 cases, the path's highest point over the free reagent in r²SCAN+rVV10 put 16 of 22 like pairs (73%) in the measured order, where the mark was 75% and chance gives 50%. No other reagent or sort of surface was tested. Si(CH₃)₄, which doesn't react, lay above SiCl₄ on 5 of the 5 fluorides that have both values, where the mark was 5 of 6. No single step's measured barrier was found. RPBE has no dispersion term, so can put a state that dispersion binds, as it does a large adsorbed molecule, far too high. The methods' agreement is therefore also counted without it. A search with twice the effort and another seed led DFT to a highest saddle or a product over 0.1 eV lower in 8 of 28 repeated cases (by up to 1.19 eV), and to another sort of outcome in 3. On bare oxides alone, it found a lower one in 4 of 7. "], "members": [{"member": "BBr₃", "note": "F* + BBr₃ → Br* + BFBr₂.", "r²SCAN+rVV10": -0.43, "HSE06-D3(BJ)": -0.44, "rev-vdW-DF2": -0.34, "RPBE": -0.25, "ωB97M-V": -0.4}, {"member": "SiBr₄", "note": "F* + SiBr₄ → Br* + SiFBr₃.", "r²SCAN+rVV10": -0.28, "HSE06-D3(BJ)": -0.24, "rev-vdW-DF2": -0.18, "RPBE": -0.08, "ωB97M-V": -0.23}], "agreement": {"margin": 0.03, "all methods but RPBE": {"on_each_member's_sign": {"agree": 2, "disagree": 0}, "on_each_pair's_order": {"agree": 1, "disagree": 0}}, "all methods": {"on_each_member's_sign": {"agree": 2, "disagree": 0}, "on_each_pair's_order": {"agree": 1, "disagree": 0}}, "HSE06-D3(BJ) against r²SCAN+rVV10": {"on_each_member's_sign": {"agree": 2, "disagree": 0}, "on_each_pair's_order": {"agree": 1, "disagree": 0}, "mean_difference": 0.015, "mean_absolute_difference_as_percent_of_the_mean_size": 7.0, "mean_absolute_difference_in_changes_between_members_as_percent_of_their_mean_size": 33.3}, "rev-vdW-DF2 against r²SCAN+rVV10": {"on_each_member's_sign": {"agree": 2, "disagree": 0}, "on_each_pair's_order": {"agree": 1, "disagree": 0}, "mean_difference": 0.095, "mean_absolute_difference_as_percent_of_the_mean_size": 26.8, "mean_absolute_difference_in_changes_between_members_as_percent_of_their_mean_size": 6.7}, "ωB97M-V against r²SCAN+rVV10": {"on_each_member's_sign": {"agree": 2, "disagree": 0}, "on_each_pair's_order": {"agree": 1, "disagree": 0}, "mean_difference": 0.04, "mean_absolute_difference_as_percent_of_the_mean_size": 11.3, "mean_absolute_difference_in_changes_between_members_as_percent_of_their_mean_size": 13.3}, "RPBE against r²SCAN+rVV10": {"on_each_member's_sign": {"agree": 2, "disagree": 0}, "on_each_pair's_order": {"agree": 1, "disagree": 0}, "mean_difference": 0.19, "mean_absolute_difference_as_percent_of_the_mean_size": 53.5, "mean_absolute_difference_in_changes_between_members_as_percent_of_their_mean_size": 13.3}}}]}